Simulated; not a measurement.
{"film": "amorphous TiO₂", "guest": "Sc", "method": "Plane-wave PAW DFT in our DFT code, at Γ, in fixed periodic cells with one added atom of the guest. Many starts were proposed by a learned potential, and r²SCAN found every structure here, with a cutoff of 330 eV, coarse grids and a held total spin. Energies are single points at those structures, with a free spin and the program's search for lower electronic states, in r²SCAN, r²SCAN+rVV10 and PBEsol at 570 eV, and in HSE06 and DD-PBE0 at 510 eV. (The cutoffs are smooth, and the program's warnings quote their upper ends, 10% higher.) Another method may prefer another site, spin or path than r²SCAN's. DD-PBE0 is PBE0 with 1/ε∞ of exact exchange, here 0.18. A full shell with a wide gap was tested for a magnetic state only in r²SCAN. There is no spin–orbit coupling, and no thermal or zero-point term. A cell's highest filled and lowest empty Kohn–Sham levels are given where they lie at the guest, shifted for its images, which can put them outside the gap.", "cells": "The film is modelled by 6 periodic cells, with no surface, which were chosen from 8 for a low energy and a wide gap. First the learned potential PET-MAD-S 1.6 quenched them from the melt at a median rate of about 50 K/ps, with springs to keep hot anions from pairing. r²SCAN, in an earlier build of our DFT code, then aged each by keeping whichever of over 100 local disturbances lowered it, and r²SCAN+rVV10 relaxed it to zero stress. This record uses 3 of them.", "check_against_measurements": "We found no measured energy of solution or charge level to check these against. Ten ions' bonds in silica, two silicate glasses and As₂Se₃ were a mean of 3.7% from those in X-ray absorption, and mostly too long, which missed our mark of 3%. The measured ions have compensating charges nearby, which these lack, and six are in a glass of another composition.", "known_errors": "Cells scatter by a median 0.14 eV, and in 10 trials another seed's first search moved the stablest energy by a mean of 0.15 eV (each about 6% of a typical one), and at worst by 0.65 eV. In cells four times as large, 9 energies at charge +1 moved by a mean of 0.02 eV (about 1%), 16 at +2 by 0.10 eV (2%), and 10 at higher charges by 0.25 eV (5%), and at worst by 0.53 eV. About a tenth of charged sites have a potential that is centred away from the guest, and can be further off. VASP's r²SCAN, at the same structures, differed from 21 energies of solution by a mean of 0.04 eV (1.5%). A search twice as hard found a site over 0.1 eV lower for 16 of 81 charges, and ended that much higher for 3. Real films have rarer and deeper sites, and other defects, than a few small cells do, and their density may differ.", "film_alone": {"atoms_in_a_cell": {"O": 72, "Ti": 36}, "density_g_per_cm3": 3.83, "r²SCAN_permittivity_at_Γ_as_a_median_of_three_cells": {"static": 33.0, "optical": 5.44}, "gap_at_Γ_eV": {"r²SCAN": 3.01, "r²SCAN+rVV10": 3.01, "PBEsol": 2.63, "HSE06": 4.2, "DD-PBE0": 4.3}}, "definitions": "An energy of solution is that of moving one atom from its own crystal (hcp Sc, relaxed in each semilocal method on a dense mesh), or from the vacuum, to the lowest site found in a cell. Any electrons go to or from the middle of that method's gap. A real contact sets another Fermi level, and each eV higher adds the charge × 1 eV, so a negative energy needn't mean that the metal dissolves. A charge is the whole cell's, and needn't be the guest's oxidation state. Its images are corrected by Kumagai and Oba's scheme. Charges from 0 to +3 were tried. A learned potential relaxed over 100 starts in a cell, in its voids and its bonds, and at each charge r²SCAN relaxed the lowest few and some others. In cell 1 r²SCAN also started from low sites found there for In, Rh and Mo. In cell 2 r²SCAN also started from low sites found there for Sb, In and Au. In cell 3 r²SCAN also started from low sites found there for Pb, Au and Sb. The guest replaces no atom, so a slow reaction with the film could end lower. A charge has values only if r²SCAN leaves no loose electron, hole or spin in the film in at least half of the cells, though the film's own bonds may take up or give a pair of electrons. A level under 0 or over the gap lies in a band. Two of the film's atoms count as bonded up to 0.33 Å over their covalent radii's sum, unless both are Si, Ge, B or P and they share two or more N, O or C neighbours. A bond is listed as broken or made only if their distance also changes by over 0.5 Å, and a metal's contacts with metals, Si or Ge aren't listed.", "stablest_charge_at_mid-gap": {"r²SCAN": "+3", "r²SCAN+rVV10": "+3", "PBEsol": "+3", "HSE06": "+3", "DD-PBE0": "+3"}, "its_mean_energy_of_solution_eV": {"from_its_crystal": {"r²SCAN": -8.7, "r²SCAN+rVV10": -8.87, "PBEsol": -8.08}, "from_the_free_atom": {"r²SCAN": -12.71, "r²SCAN+rVV10": -13.06, "PBEsol": -12.61, "HSE06": -12.63, "DD-PBE0": -12.41}}, "references'_moments_μB": {"the_free_atom": 1.0, "an_atom_of_its_crystal": {"r²SCAN": 0.7, "r²SCAN+rVV10": 0.7, "PBEsol": 0.0}}, "methods_agree_on": {"the_sign_from_its_crystal": true, "the_sign_from_the_free_atom": true}, "by_charge": {"+3": {"mean_from_its_crystal_eV": {"r²SCAN": -8.7, "r²SCAN+rVV10": -8.87, "PBEsol": -8.08}, "mean_from_the_free_atom_eV": {"r²SCAN": -12.71, "r²SCAN+rVV10": -13.06, "PBEsol": -12.61, "HSE06": -12.63, "DD-PBE0": -12.41}, "r²SCAN_lowest_sites": {"cell 1": {"from_its_crystal_eV": -8.15, "charge_correction_in_that_eV": 0.55, "film's_bonds_changed": "none", "neighbours_Å": "O 2.06, O 2.12, O 2.12, O 2.21, O 2.21, O 2.32", "guest's_Bader_charge_e": 2.15, "cell's_moment_μB": 0, "atoms_within_3.6_Å_of_the_guest_xyz": "O 1.69 0.33 -1.13; O -0.64 -0.23 2.00; O -1.68 0.11 -1.29; O 0.69 2.05 0.45; O 0.76 -1.89 0.85; O 0.21 -1.67 -1.60; Ti 0.83 -1.32 2.67; O 2.06 0.09 2.30; Ti -1.70 -1.59 -2.05; Ti 2.04 -1.21 -2.10; Ti 0.07 -3.28 -0.19; Ti 2.30 2.13 -0.99; Ti 1.96 1.91 2.00; O -1.75 -2.99 -0.78"}, "cell 2": {"from_its_crystal_eV": -9.15, "charge_correction_in_that_eV": 0.19, "film's_bonds_changed": {"broken": {"Ti–O": 13}, "made": {"Ti–O": 12}}, "neighbours_Å": "O 2.04, O 2.13, O 2.18, O 2.23, O 2.25, O 2.33, O 2.42", "guest's_Bader_charge_e": 2.16, "cell's_moment_μB": 0, "atoms_within_3.6_Å_of_the_guest_xyz": "O 1.55 0.63 -1.17; O 1.17 -1.68 0.60; O 0.65 1.02 1.82; O -1.36 0.87 -1.53; O -1.88 -1.22 -0.25; O 0.29 -1.61 -1.67; O 0.16 2.41 -0.10; O -2.68 1.57 0.39; Ti 2.24 -0.95 -2.05; Ti -1.41 -1.69 -2.39; Ti 2.09 2.40 -0.75; Ti -1.57 2.77 -0.77; Ti -3.24 0.12 -0.66; Ti 0.87 -3.31 -0.60; Ti 2.01 0.38 2.83; Ti 0.23 3.13 1.75"}, "cell 3": {"from_its_crystal_eV": -8.8, "charge_correction_in_that_eV": 0.4, "film's_bonds_changed": {"broken": {"Ti–O": 13}, "made": {"Ti–O": 13}}, "neighbours_Å": "O 2.07, O 2.09, O 2.15, O 2.20, O 2.21, O 2.33", "guest's_Bader_charge_e": 2.17, "cell's_moment_μB": 0, "atoms_within_3.6_Å_of_the_guest_xyz": "O 1.47 -0.02 1.46; O -0.87 -0.95 -1.65; O 1.10 1.52 -1.05; O -1.59 1.50 0.23; O -1.43 -0.61 1.57; O 1.40 -1.69 -0.77; Ti 0.70 -1.70 -2.50; O 0.24 -2.34 2.06; Ti -2.18 1.06 2.02; O 0.89 0.04 -3.15; Ti 0.17 1.90 -2.73; O -1.54 1.26 -2.81; O -3.42 -0.52 -0.62; Ti -2.53 -0.21 -2.49; Ti 2.89 1.14 1.77"}}}}, "charges_with_no_value": {"0": "In r²SCAN an electron lies in the film, away from the guest, in most or all of the cells.", "+1": "In r²SCAN an electron lies in the film, away from the guest, in most or all of the cells.", "+2": "In r²SCAN an electron lies in the film, away from the guest, in most or all of the cells."}, "doubts": ["Some of these results are doubtful; see the notes after them."], "notes_on_the_results": {"doubts": ["At charge +3 in cell 2, the film ends 0.10 eV lower in r²SCAN once the guest is taken out again, and that gain isn't counted."]}, "run_times": ["the guest's starting places, by geometry alone, 3 runs: 5 to 7 s each on 4 vCPUs (AMD EPYC 9755).", "relaxations with a learned potential, and not DFT, 24 runs (109 atoms): 3 to 20 s each on one shared H100.", "relaxations at each charge, in r²SCAN at the searches' cutoff, in our DFT code, 3 runs (109 atoms): 55 to 58 s each on one H100.", "relaxations at each charge, in r²SCAN at the searches' cutoff, in our DFT code, 4 runs (109 atoms): 3 to 334 s each on 4 vCPUs (AMD EPYC 9755).", "single points in r²SCAN, then r²SCAN+rVV10, then PBEsol, with the search for lower states, in our DFT code, 6 runs (108 to 109 atoms): 77 to 201 s each on 8 vCPUs (AMD EPYC, AMD EPYC 9755).", "single points in HSE06, then DD-PBE0, with the search for lower states, in our DFT code, 3 runs (108 atoms): 14 to 15 s each on one H200.", "relaxations of the film with the guest taken out, in r²SCAN at the searches' cutoff, in our DFT code, 5 runs (108 atoms): 93 to 260 s each on 4 vCPUs (AMD EPYC 9755).", "single points in HSE06, then DD-PBE0, with the search for lower states, in our DFT code, 3 runs (109 atoms): 16 to 24 s each on one H100.", "single points in r²SCAN, with the search for lower states, in our DFT code, 4 runs (108 atoms): 95 to 191 s each on 8 vCPUs (AMD EPYC 9755).", "the free atom in r²SCAN, in our DFT code (1 atoms): 70 s on 8 vCPUs (AMD EPYC).", "the free atom in r²SCAN+rVV10, in our DFT code (1 atoms): 98 s on 8 vCPUs (AMD EPYC).", "the free atom in PBEsol, in our DFT code (1 atoms): 54 s on 8 vCPUs (AMD EPYC).", "the free atom in HSE06, in our DFT code (1 atoms): 101 s on 8 vCPUs (AMD EPYC).", "the free atom in DD-PBE0, in our DFT code (1 atoms): 118 s on 8 vCPUs (AMD EPYC 9755).", "the guest's own crystal, relaxed in r²SCAN, in our DFT code (2 atoms): 36 s on 8 vCPUs (AMD EPYC).", "the guest's own crystal, relaxed in r²SCAN+rVV10, in our DFT code (2 atoms): 35 s on 8 vCPUs (AMD EPYC).", "the guest's own crystal, relaxed in PBEsol, in our DFT code (2 atoms): 18 s on 8 vCPUs (AMD EPYC)."]}